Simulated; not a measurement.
{"formula": "CdZnSn2As4", "space_group": "I-4", "property": "second-order optical susceptibility", "method": {"name": "r²SCAN perturbation theory to third order, for the electrons at low frequency with the ions held, on the structure from r²SCAN+rVV10", "program": "The DFT code, with our own scripts for the figures over directions", "known_error": "The error of these figures isn't known, since our tests against measurement counted no such run."}, "notes": ["The response has local fields but no excitons, and keeps r²SCAN's own gap, which is about 0.2 eV on its k-mesh, though a mesh can miss the band edges.", "A direction in square brackets is a lattice vector's.", "If spin–orbit coupling, which this response leaves out, makes the real gap narrower than r²SCAN's is without it, the electrons' response is probably larger, and if it closes or inverts the gap these values don't hold.", "The remaining notes are on the crystal's structure and ground state.", "The ground state's two gaps alone don't show whether spin–orbit coupling has inverted the bands."], "caution": "The crystal's structure or ground state is in some doubt; see the notes after the results.", "values": {"powder_d_pm_per_V": null, "largest_d_with_pump_and_harmonic_polarised_alike_pm_per_V": null}, "structure": {"cell": {"a": 5.968, "c": 11.874}, "sites": [["Cd", "2a", 0, 0, 0], ["Zn", "2c", 0, 0.5, 0.25], ["Sn", "2b", 0, 0, 0.5], ["Sn", "2d", 0, 0.5, 0.75], ["As", "8g", 0.2376, 0.26, 0.3698]], "relaxed_in": "r²SCAN+rVV10", "starting_structure": "a calculated one from the Open Quantum Materials Database"}, "ground_state": {"method": "r²SCAN+rVV10", "program": "dft", "energy_above_hull_meV_per_atom": 6, "magnetic_order": "none"}, "notes_on_the_results": {"notes": ["This run failed a check, so its figures are only in these notes, as calculated, and aren't given as values. In r²SCAN+rVV10 the gap is only 0.15 eV, which is too small for us to rely on a response of third order. In r²SCAN+rVV10 the least direct gap is only 0.15 eV, which is too small for us to rely on a response of third order.", "d = χ⁽²⁾/2 in pm/V, with x, y and z along a, b and c: d₁₄ = −535, d₃₁ = +28.0, and symmetry gives the rest.", "Kurtz and Perry's root mean square over orientations, as for a powder, is 453 pm/V. With the pump and its harmonic polarised alike, d reaches 619 pm/V, along [221].", "The electrons' refractive index at low frequency is 3.852 for light polarised across c and 3.890 along it. Miller's ratio, the powder's d over the cube of the mean susceptibility of 13.9, is 0.167 pm/V. The run bounds its own numerical error at 0.18 pm/V in an entry of d.", "The remaining notes are on the crystal's structure and ground state.", "In r²SCAN+rVV10, a gap as narrow as this crystal's is often half the real one, or less."]}, "run_times": {"this_property": ["r²SCAN DFPT Raman tensors and χ⁽²⁾ with their ground state (8 atoms, 4×4×4 k-mesh, 8×8×8 k-mesh for the density and further k-points of its own for the field's response): 30 min on 16 vCPUs (AMD EPYC)."]}}